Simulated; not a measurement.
{"subject": "Diffusion of Y along the Σ9 (114)[1-10] symmetric tilt boundary of Mo (bcc)", "series": ["Solutes and the host's own atoms diffusing along the Σ9 (114)[1-10] symmetric tilt boundary of Mo (bcc), in which the moving element changes", "Diffusion of Y along grain boundaries of Mo (bcc), in which the boundary changes", "Diffusion of Y along the Σ9 (114)[1-10] symmetric tilt boundary of metals, in which the host changes"], "method": "Plane-wave PAW r²SCAN, at a cutoff of 450 eV, with no spin–orbit coupling, zero-point energy, tunnelling or entropy. The periodic cell has 144 sites and one defect, 8.9 Å from its images. Its size is fixed, as are the atoms at its second boundary, 13.6 Å away. The perfect crystal's cell has 128 sites, and meshes that are about as dense. A learned potential proposed the defect's forms and the hops between them, some of several atoms at once, within about 4.5 Å of the boundary. An optimiser of ours then relaxed on r²SCAN's forces the forms that might be lowest, and the forms and saddles of the lowest routes, aiming at 0.03 eV/Å, on 5 k-points and with a Gaussian smearing of 0.25 eV. Those runs had no spin. It passed by those of the host's hops that the potential, corrected by the case's DFT results, put about 0.3 eV or more under their route's top. For some lesser hop it found only a path that stays under the route's top, and no saddle. Hops in which atoms pass from site to site in a ring round the cell were left out. Each relaxed hop was traced from end to end, in steps that move no atom by more than about 1 Å, so a short one may have no points but its ends and its top. No frequencies were calculated. Each energy is a single point on 24 k-points, with a search for lower electronic states, extrapolated from a smearing of 0.15 eV. There the program solves a few k-points and interpolates to the rest, and the search's trials take a coarser mesh. The other methods are such single points on r²SCAN's deciding structures, on 24 k-points, scaled to their own volume of Mo: PBEsol (300 eV, lengths × 0.9932) and RPBE (300 eV, lengths × 1.008). Lengths, charges and moments are r²SCAN's. A route is a chain of hops that carries Y on without end, at least partly along the named direction, and its migration barrier is its highest point over that defect's lowest form. A guest and its vacancy or extra atom travel together, within about half the cell's width, so routes on which they part are left out. Each activation energy counts from the lowest state in its own cell, so where the boundary binds the mover it can have a higher one than the crystal and still carry more. An activation energy adds the cost of forming that defect from the lowest state of Y in the same cell, with the host's atoms taken from or given to the perfect crystal.", "known_errors": "In random cases without a gap, a second search, twice as hard and on another potential, changed the easiest direction's value by 0.03 eV on average (2% of the mean value), and by over 0.1 eV in 4 of 32, and the other direction's by 0.02 eV on average (1% of the mean value), and by over 0.1 eV in 3 of 32. In tests, mostly of metals' grain boundaries, a new search in a cell of about twice the area changed the easiest direction's value by 0.15 eV on average (8% of the mean value), and by over 0.1 eV in 7 of 12, and the other direction's by 0.13 eV on average (6% of the mean value), and by over 0.1 eV in 3 of 11. One ordered boundary or interface at 0 K isn't a real one, which is more disordered and has many routes.", "lab_check": "This sort missed its lab check, of activation energies in metals. Differences between guests in one metal were off by 0.41 eV, or 148% of their measured size. Differences between metals' self-diffusion were off by 0.50 eV, or 54% of their measured size. Most guests' measurements are of the triple product, which includes segregation, and were compared with the route's top over the guest in the perfect crystal. The median of three of our higher-energy boundaries stood for a polycrystal. Each was taken in its easiest direction, though a real polycrystal needs the harder ones too.", "clean_boundary": {"method": "r²SCAN", "crystal": "bcc", "sigma": 9, "disorientation_deg": 38.94, "energy_J_m2": 2.092, "excess_volume_A": 0.28, "work_of_separation_J_m2": 4.62, "roomiest_hole_radius_A": 2.16, "roomiest_hole_radius_in_the_bulk_A": 1.76, "repeat_in_coincidence_cells": 1, "found_by": "A search of 4,079 trials on interatomic potentials, ranked by the learned PET-MAD, varied the grains' slide, the boundary's number of atoms and its repeat, at the crystal's composition. r²SCAN relaxed the lowest candidates, and this is the lowest of those that ended soundly, or the simplest that ties with it."}, "doubts": ["Some of these results are doubtful; see the notes after them."], "in_the_perfect_crystal": [{"defect": "Y on a site", "searched": {"PET-MAD": {"starts": 5, "forms": 1}, "r²SCAN": {"forms": 1}}, "forms": [{"form": "A", "Y": {"neighbours_A": {"Mo": [2.81, 2.81, 2.81, 2.81, 2.81, 2.81, 2.81, 2.81, 3.18, 3.19, 3.19, 3.19, 3.19, 3.19]}, "next_atom_beyond_those_A": 4.47, "Voronoi_volume_A3": 16.9, "from_the_nearest_Mo_site_A": 0.0, "Bader_charge_e": 1.23}, "over_the_lowest_form_eV": {"r²SCAN": 0.0}}], "lowest_form_over_the_lowest_state_of_Y_here_eV": {"r²SCAN": 0.0, "PBEsol": 0.0, "RPBE": 0.0}}, {"defect": "Y in place of Mo, with one Mo vacancy", "searched": {"PET-MAD": {"starts": 25, "forms": 6, "paths": 13}, "r²SCAN": {"forms": 2, "paths": 2}}, "forms": [{"form": "A", "Y": {"neighbours_A": {"Mo": [2.77, 2.77, 2.77, 2.96, 2.96, 2.96, 3.02, 3.02, 3.02, 3.17, 3.4, 3.4, 3.4]}, "next_atom_beyond_those_A": 4.04, "Voronoi_volume_A3": 19.9, "from_the_nearest_Mo_site_A": 0.46, "Bader_charge_e": 1.33}, "emptiest_Mo_site_before_it_was_emptied": {"neighbours_A": {"Mo": [2.73, 2.73, 2.73, 2.73, 2.73, 2.73, 2.73, 2.73, 3.15, 3.15, 3.15, 3.15, 3.15, 3.15]}, "next_atom_beyond_those_A": 4.46, "Voronoi_volume_A3": 15.6}, "nearest_atom_to_that_site_now_A": 2.27, "Y_to_that_A": 2.27, "over_the_lowest_form_eV": {"r²SCAN": 0.0}}, {"form": "B", "Y": {"neighbours_A": {"Mo": [2.81, 2.81, 2.81, 2.81, 2.81, 2.82, 2.83, 2.83, 3.17, 3.17, 3.18, 3.18, 3.2, 3.2]}, "next_atom_beyond_those_A": 4.45, "Voronoi_volume_A3": 16.9, "from_the_nearest_Mo_site_A": 0.02, "Bader_charge_e": 1.24}, "emptiest_Mo_site_before_it_was_emptied": {"neighbours_A": {"Mo": [2.73, 2.73, 2.73, 2.73, 2.73, 2.73, 2.73, 2.73, 3.15, 3.15, 3.15, 3.15, 3.15, 3.15]}, "next_atom_beyond_those_A": 4.46, "Voronoi_volume_A3": 15.6}, "nearest_atom_to_that_site_now_A": 2.66, "Y_to_that_A": 4.43, "over_the_lowest_form_eV": {"r²SCAN": 0.68}}], "lowest_form_over_the_lowest_state_of_Y_here_eV": {"r²SCAN": 2.39, "PBEsol": 2.39, "RPBE": 2.14}, "main_hops": [{"hop": 1, "between_forms": ["A", "A"], "atoms_that_move_A": [["Y", 1.81]], "Y_at_the_top": {"neighbours_A": {"Mo": [2.79, 2.79, 2.79, 2.79, 2.79, 2.79]}, "next_atom_beyond_those_A": 3.4, "Voronoi_volume_A3": 21.0, "Bader_charge_e": 1.33}, "top_over_its_two_ends_eV": {"r²SCAN": [0.29, 0.29]}, "top_over_the_lowest_form_eV": {"r²SCAN": 0.29}}, {"hop": 2, "between_forms": ["A", "B"], "atoms_that_move_A": [["Mo", 2.63]], "Mo_at_the_top": {"neighbours_A": {"Mo": [2.6, 2.7, 2.7, 2.72, 2.72, 2.81, 3.12, 3.13], "Y": [3.09]}, "next_atom_beyond_those_A": 3.62, "Voronoi_volume_A3": 19.3, "Bader_charge_e": 0.01}, "top_over_its_two_ends_eV": {"r²SCAN": [1.74, 1.06]}, "top_over_the_lowest_form_eV": {"r²SCAN": 1.74}}], "lowest_route_in_any_direction": {"hops_in_a_repeat": 7, "repeat_A": 2.74, "highest_hop": 2, "migration_barrier_eV": {"r²SCAN": 1.74, "PBEsol": 1.61, "RPBE": 1.56}}}, {"defect": "Y as an interstitial, or on a site beside an interstitial Mo atom", "not_calculated": "The learned potential put this defect's forms, and any routes that it found, over 1 eV above another's."}], "at_the_boundary": [{"defect": "Y on a site", "searched": {"PET-MAD": {"starts": 28, "forms": 12}, "r²SCAN": {"forms": 1}}, "forms": [{"form": "A", "Y": {"height_A": 0.09, "neighbours_A": {"Mo": [2.88, 3.02, 3.09, 3.12, 3.12, 3.12, 3.13, 3.14, 3.14, 3.16, 3.2, 3.34, 3.34, 3.37, 3.37, 3.62, 3.63]}, "next_atom_beyond_those_A": 4.45, "Voronoi_volume_A3": 20.9, "from_the_nearest_Mo_site_A": 0.21, "Bader_charge_e": 1.53}, "over_the_lowest_form_eV": {"r²SCAN": 0.0}}], "lowest_form_over_the_lowest_state_of_Y_here_eV": {"r²SCAN": 0.0, "PBEsol": 0.0, "RPBE": 0.0}}, {"defect": "Y in place of Mo, with one Mo vacancy", "searched": {"PET-MAD": {"starts": 284, "forms": 276, "paths": 491}, "r²SCAN": {"forms": 47, "paths": 29, "further_tops_looked_at": 17}}, "forms": [{"form": "A", "Y": {"height_A": 0.09, "neighbours_A": {"Mo": [3.05, 3.09, 3.12, 3.12, 3.15, 3.15, 3.2, 3.2, 3.2, 3.23, 3.23, 3.23, 3.23, 3.27, 3.68, 3.7]}, "next_atom_beyond_those_A": 4.2, "Voronoi_volume_A3": 22.2, "from_the_nearest_Mo_site_A": 0.31, "Bader_charge_e": 1.54}, "emptiest_Mo_site_before_it_was_emptied": {"height_A": 0.08, "neighbours_A": {"Mo": [2.55, 2.6, 2.64, 2.67, 2.67, 2.67, 2.67, 2.96, 2.97, 3.07, 3.07]}, "next_atom_beyond_those_A": 4.21, "Voronoi_volume_A3": 15.1}, "nearest_atom_to_that_site_now_A": 2.19, "Y_to_that_A": 2.4, "over_the_lowest_form_eV": {"r²SCAN": 0.0}}, {"form": "B", "Y": {"height_A": 0.15, "neighbours_A": {"Mo": [2.87, 3.04, 3.05, 3.06, 3.12, 3.14, 3.15, 3.16, 3.16, 3.21, 3.31, 3.34, 3.37, 3.4, 3.56, 3.67]}, "next_atom_beyond_those_A": 4.39, "Voronoi_volume_A3": 21.9, "from_the_nearest_Mo_site_A": 0.16, "Bader_charge_e": 1.52}, "emptiest_Mo_site_before_it_was_emptied": {"height_A": 2.09, "neighbours_A": {"Mo": [2.6, 2.64, 2.72, 2.73, 2.73, 2.8, 2.89, 2.89, 3.12, 3.12, 3.16, 3.17, 3.17]}, "next_atom_beyond_those_A": 4.03, "Voronoi_volume_A3": 16.2}, "nearest_atom_to_that_site_now_A": 2.48, "Y_to_that_A": 2.95, "over_the_lowest_form_eV": {"r²SCAN": 1.39}}, {"form": "C", "Y": {"height_A": 1.6, "neighbours_A": {"Mo": [2.85, 2.9, 3.01, 3.07, 3.08, 3.09, 3.16, 3.17, 3.2, 3.23, 3.29, 3.31, 3.46, 3.5, 3.52, 3.62]}, "next_atom_beyond_those_A": 4.33, "Voronoi_volume_A3": 21.0, "from_the_nearest_Mo_site_A": 0.61, "Bader_charge_e": 1.46}, "emptiest_Mo_site_before_it_was_emptied": {"height_A": 1.47, "neighbours_A": {"Mo": [2.63, 2.64, 2.67, 2.67, 2.68, 2.68, 2.73, 2.85, 3.07, 3.17, 3.17, 3.29, 3.29]}, "next_atom_beyond_those_A": 4.32, "Voronoi_volume_A3": 15.7}, "nearest_atom_to_that_site_now_A": 2.0, "Y_to_that_A": 3.33, "host_atoms_well_off_their_sites": 2, "over_the_lowest_form_eV": {"r²SCAN": 1.59}}, {"form": "D", "Y": {"height_A": 1.44, "neighbours_A": {"Mo": [2.68, 2.85, 3.12, 3.14, 3.16, 3.17, 3.25, 3.27, 3.32, 3.34, 3.38, 3.43]}, "next_atom_beyond_those_A": 3.46, "Voronoi_volume_A3": 23.2, "from_the_nearest_Mo_site_A": 0.75, "Bader_charge_e": 1.49}, "emptiest_Mo_site_before_it_was_emptied": {"height_A": 0.3, "neighbours_A": {"Mo": [2.64, 2.85, 2.89, 2.89, 3.02, 3.07, 3.07, 3.14, 3.21, 3.21, 3.29, 3.29, 3.3, 3.38, 3.38, 3.41]}, "next_atom_beyond_those_A": 3.83, "Voronoi_volume_A3": 19.3}, "nearest_atom_to_that_site_now_A": 2.33, "Y_to_that_A": 2.33, "over_the_lowest_form_eV": {"r²SCAN": 2.19}}, {"form": "E", "Y": {"height_A": 1.52, "neighbours_A": {"Mo": [2.88, 2.92, 3.06, 3.08, 3.15, 3.17, 3.18, 3.19, 3.19, 3.26, 3.27, 3.32, 3.39, 3.46, 3.49, 3.76]}, "next_atom_beyond_those_A": 4.44, "Voronoi_volume_A3": 22.1, "from_the_nearest_Mo_site_A": 0.69, "Bader_charge_e": 1.52}, "emptiest_Mo_site_before_it_was_emptied": {"height_A": 0.3, "neighbours_A": {"Mo": [2.64, 2.85, 2.89, 2.89, 3.02, 3.07, 3.07, 3.14, 3.21, 3.21, 3.29, 3.29, 3.3, 3.38, 3.38, 3.41]}, "next_atom_beyond_those_A": 3.83, "Voronoi_volume_A3": 19.3}, "nearest_atom_to_that_site_now_A": 2.19, "Y_to_that_A": 2.5, "host_atoms_well_off_their_sites": 3, "over_the_lowest_form_eV": {"r²SCAN": 2.38}}, {"form": "F", "Y": {"height_A": 1.08, "neighbours_A": {"Mo": [2.68, 2.73, 2.83, 2.83, 2.84, 2.85, 2.93, 3.17, 3.28, 3.28, 3.28, 3.37, 3.37]}, "next_atom_beyond_those_A": 3.81, "Voronoi_volume_A3": 18.5, "from_the_nearest_Mo_site_A": 0.3, "Bader_charge_e": 1.21}, "emptiest_Mo_site_before_it_was_emptied": {"height_A": 0.08, "neighbours_A": {"Mo": [2.55, 2.6, 2.64, 2.67, 2.67, 2.67, 2.67, 2.96, 2.97, 3.07, 3.07]}, "next_atom_beyond_those_A": 4.21, "Voronoi_volume_A3": 15.1}, "nearest_atom_to_that_site_now_A": 2.1, "Y_to_that_A": 6.01, "over_the_lowest_form_eV": {"r²SCAN": 3.11}}, {"form": "G", "Y": {"height_A": 1.07, "neighbours_A": {"Mo": [2.66, 2.7, 2.8, 2.8, 2.83, 2.84, 2.94, 3.18, 3.22, 3.27, 3.37, 3.41]}, "next_atom_beyond_those_A": 3.76, "Voronoi_volume_A3": 18.5, "from_the_nearest_Mo_site_A": 0.32, "Bader_charge_e": 1.14}, "emptiest_Mo_site_before_it_was_emptied": {"height_A": 1.94, "neighbours_A": {"Mo": [2.55, 2.64, 2.66, 2.7, 2.7, 2.79, 3.1, 3.1, 3.13, 3.19, 3.19, 3.21, 3.21]}, "next_atom_beyond_those_A": 4.03, "Voronoi_volume_A3": 16.7}, "nearest_atom_to_that_site_now_A": 1.5, "Y_to_that_A": 3.41, "host_atoms_well_off_their_sites": 1, "over_the_lowest_form_eV": {"r²SCAN": 3.42}}, {"form": "H", "Y": {"height_A": 1.07, "neighbours_A": {"Mo": [2.7, 2.72, 2.81, 2.82, 2.82, 2.82, 2.95, 3.11, 3.16, 3.23, 3.27, 3.37, 3.39]}, "next_atom_beyond_those_A": 3.77, "Voronoi_volume_A3": 18.1, "from_the_nearest_Mo_site_A": 0.34, "Bader_charge_e": 1.21}, "emptiest_Mo_site_before_it_was_emptied": {"height_A": 1.47, "neighbours_A": {"Mo": [2.63, 2.64, 2.67, 2.67, 2.68, 2.68, 2.73, 2.85, 3.07, 3.17, 3.17, 3.29, 3.29]}, "next_atom_beyond_those_A": 4.32, "Voronoi_volume_A3": 15.7}, "nearest_atom_to_that_site_now_A": 2.34, "Y_to_that_A": 5.5, "over_the_lowest_form_eV": {"r²SCAN": 3.52}}, {"form": "I", "Y": {"height_A": 1.59, "neighbours_A": {"Mo": [2.39, 2.61, 2.8, 2.89, 2.92, 3.01, 3.02, 3.08, 3.11]}, "next_atom_beyond_those_A": 3.16, "Voronoi_volume_A3": 18.0, "from_the_nearest_Mo_site_A": 1.39, "Bader_charge_e": 1.14}, "emptiest_Mo_site_before_it_was_emptied": {"height_A": 1.94, "neighbours_A": {"Mo": [2.55, 2.64, 2.66, 2.7, 2.7, 2.79, 3.1, 3.1, 3.13, 3.19, 3.19, 3.21, 3.21]}, "next_atom_beyond_those_A": 4.03, "Voronoi_volume_A3": 16.7}, "nearest_atom_to_that_site_now_A": 1.66, "Y_to_that_A": 1.99, "host_atoms_well_off_their_sites": 2, "over_the_lowest_form_eV": {"r²SCAN": 3.78}}], "main_hops": [{"hop": 1, "between_forms": ["B", "D"], "atoms_that_move_A": [["Y", 2.36]], "Y_at_the_top": {"height_A": 1.06, "neighbours_A": {"Mo": [2.64, 2.79, 2.98, 3.0, 3.09, 3.21, 3.24, 3.27]}, "next_atom_beyond_those_A": 3.44, "Voronoi_volume_A3": 24.2, "Bader_charge_e": 1.46}, "top_over_its_two_ends_eV": {"r²SCAN": [1.04, 0.24]}, "top_over_the_lowest_form_eV": {"r²SCAN": 2.42}}, {"hop": 2, "between_forms": ["C", "E"], "atoms_that_move_A": [["Mo", 2.59]], "Mo_at_the_top": {"height_A": 0.71, "neighbours_A": {"Mo": [2.55, 2.57, 2.8, 2.9, 3.09, 3.11, 3.17], "Y": [2.91]}, "next_atom_beyond_those_A": 3.47, "Voronoi_volume_A3": 20.2, "Bader_charge_e": -0.1}, "top_over_its_two_ends_eV": {"r²SCAN": [1.03, 0.24]}, "top_over_the_lowest_form_eV": {"r²SCAN": 2.62}}, {"hop": 3, "between_forms": ["G", "I"], "atoms_that_move_A": [["Y", 1.67], ["Mo", 1.6]], "Y_at_the_top": {"height_A": 1.47, "neighbours_A": {"Mo": [2.46, 2.61, 2.78, 2.84, 2.94, 3.0, 3.04, 3.04]}, "next_atom_beyond_those_A": 3.18, "Voronoi_volume_A3": 18.2, "Bader_charge_e": 1.13}, "top_over_its_two_ends_eV": {"r²SCAN": [0.57, 0.21]}, "top_over_the_lowest_form_eV": {"r²SCAN": 3.99}}, {"hop": 4, "between_forms": ["H", "F"], "atoms_that_move_A": [["Mo", 2.22]], "Mo_at_the_top": {"height_A": 0.81, "neighbours_A": {"Mo": [2.4, 2.49, 2.61, 2.66, 2.8, 2.97]}, "next_atom_beyond_those_A": 3.14, "Voronoi_volume_A3": 17.6, "Bader_charge_e": -0.09}, "top_over_its_two_ends_eV": {"r²SCAN": [0.75, 1.16]}, "top_over_the_lowest_form_eV": {"r²SCAN": 4.27}}], "lowest_route_along_[1-10]": {"hops_in_a_repeat": 16, "repeat_A": {"[1-10]": 4.46, "[22-1]": 0.0}, "highest_hop": 2, "migration_barrier_eV": {"r²SCAN": 2.62, "PBEsol": 2.46, "RPBE": 2.37}}, "lowest_route_along_[22-1]": {"hops_in_a_repeat": 13, "repeat_A": {"[1-10]": 2.23, "[22-1]": 4.73}, "highest_hop": 4, "migration_barrier_eV": {"r²SCAN": 4.27, "PBEsol": 4.04, "RPBE": 4.02}}}, {"defect": "Y as an interstitial, or on a site beside an interstitial Mo atom", "searched": {"PET-MAD": {"starts": 194, "forms": 111, "paths": 1137}, "r²SCAN": {"forms": 17, "paths": 13, "further_tops_looked_at": 86}}, "forms": [{"form": "A", "Y": {"height_A": 0.08, "neighbours_A": {"Mo": [2.97, 3.12, 3.16, 3.17, 3.17, 3.17, 3.17, 3.17, 3.17, 3.22, 3.26, 3.26, 3.26, 3.37, 3.37, 3.38, 3.38, 3.73, 3.73]}, "next_atom_beyond_those_A": 4.73, "Voronoi_volume_A3": 21.2, "from_the_nearest_Mo_site_A": 0.23, "Bader_charge_e": 1.58}, "Mo_atom_farthest_off_a_site": {"height_A": 0.05, "neighbours_A": {"Mo": [2.39, 2.54, 2.57, 2.58, 2.75, 2.79, 2.79]}, "next_atom_beyond_those_A": 3.26, "Voronoi_volume_A3": 16.1, "from_the_nearest_Mo_site_A": 1.23}, "Y_to_that_A": 3.26, "host_atoms_well_off_their_sites": 2, "over_the_lowest_form_eV": {"r²SCAN": 0.0}}, {"form": "B", "Y": {"height_A": 0.11, "neighbours_A": {"Mo": [2.96, 3.13, 3.14, 3.16, 3.16, 3.17, 3.18, 3.18, 3.18, 3.24, 3.24, 3.26, 3.26, 3.37, 3.37, 3.39, 3.39, 3.71, 3.75]}, "next_atom_beyond_those_A": 4.75, "Voronoi_volume_A3": 21.2, "from_the_nearest_Mo_site_A": 0.2, "Bader_charge_e": 1.58}, "Mo_atom_farthest_off_a_site": {"height_A": 0.14, "neighbours_A": {"Mo": [2.39, 2.53, 2.57, 2.59, 2.77, 2.77, 2.79]}, "next_atom_beyond_those_A": 3.26, "Voronoi_volume_A3": 16.1, "from_the_nearest_Mo_site_A": 1.22}, "Y_to_that_A": 3.26, "host_atoms_well_off_their_sites": 2, "over_the_lowest_form_eV": {"r²SCAN": 0.02}}, {"form": "C", "Y": {"height_A": 0.1, "neighbours_A": {"Mo": [2.94, 3.12, 3.15, 3.16, 3.16, 3.17, 3.17, 3.17, 3.17, 3.23, 3.25, 3.26, 3.27, 3.36, 3.38, 3.38, 3.4, 3.72, 3.74]}, "next_atom_beyond_those_A": 4.74, "Voronoi_volume_A3": 21.1, "from_the_nearest_Mo_site_A": 0.21, "Bader_charge_e": 1.58}, "Mo_atom_farthest_off_a_site": {"height_A": 0.03, "neighbours_A": {"Mo": [2.39, 2.53, 2.56, 2.59, 2.75, 2.78, 2.79]}, "next_atom_beyond_those_A": 3.26, "Voronoi_volume_A3": 16.0, "from_the_nearest_Mo_site_A": 1.23}, "Y_to_that_A": 3.27, "host_atoms_well_off_their_sites": 2, "over_the_lowest_form_eV": {"r²SCAN": 0.05}}, {"form": "D", "Y": {"height_A": 0.94, "neighbours_A": {"Mo": [2.5, 2.63, 2.76, 2.82, 2.84, 2.91, 2.95, 3.2]}, "next_atom_beyond_those_A": 3.32, "Voronoi_volume_A3": 18.3, "from_the_nearest_Mo_site_A": 1.57, "Bader_charge_e": 1.16}, "host_atoms_well_off_their_sites": 2, "over_the_lowest_form_eV": {"r²SCAN": 3.75}}, {"form": "E", "Y": {"height_A": 1.51, "neighbours_A": {"Mo": [2.49, 2.66, 2.77, 2.77, 2.78, 2.8, 2.8, 3.08, 3.09, 3.09]}, "next_atom_beyond_those_A": 3.31, "Voronoi_volume_A3": 16.9, "from_the_nearest_Mo_site_A": 1.04, "Bader_charge_e": 1.01}, "Mo_atom_farthest_off_a_site": {"height_A": 0.48, "neighbours_A": {"Mo": [2.36, 2.44, 2.64, 2.65, 2.74, 2.81, 3.04, 3.04], "Y": [2.66]}, "next_atom_beyond_those_A": 3.37, "Voronoi_volume_A3": 15.4, "from_the_nearest_Mo_site_A": 1.73}, "Y_to_that_A": 2.66, "host_atoms_well_off_their_sites": 2, "over_the_lowest_form_eV": {"r²SCAN": 4.03}}], "main_hops": [{"hop": 1, "between_forms": ["D", "one that isn't listed"], "atoms_that_move_A": [["Mo", 2.11], ["Mo", 1.85], ["Y", 1.31], ["Mo", 0.81]], "Y_at_the_top": {"height_A": 1.0, "neighbours_A": {"Mo": [2.58, 2.7, 2.71, 2.84, 2.87, 2.88, 2.94]}, "next_atom_beyond_those_A": 3.23, "Voronoi_volume_A3": 18.7, "Bader_charge_e": 1.19}, "top_over_the_lowest_form_eV": {"r²SCAN": 3.83}}, {"hop": 2, "between_forms": ["D", "B"], "atoms_that_move_A": [["Mo", 2.41], ["Mo", 1.59], ["Mo", 1.58], ["Y", 1.43]], "Y_at_the_top": {"height_A": 0.63, "neighbours_A": {"Mo": [2.47, 2.6, 2.71, 2.92, 2.93, 2.95, 3.1, 3.12, 3.13]}, "next_atom_beyond_those_A": 3.27, "Voronoi_volume_A3": 18.2, "Bader_charge_e": 1.17}, "top_over_its_two_ends_eV": {"r²SCAN": [0.11, 3.83]}, "top_over_the_lowest_form_eV": {"r²SCAN": 3.86}}, {"hop": 3, "between_forms": ["E", "one that isn't listed"], "atoms_that_move_A": [["Mo", 1.24], ["Mo", 1.11], ["Mo", 1.08], ["Y", 0.92]], "Y_at_the_top": {"height_A": 1.58, "neighbours_A": {"Mo": [2.55, 2.61, 2.77, 2.77, 2.81, 2.81, 3.04, 3.04, 3.04, 3.05, 3.08, 3.13]}, "next_atom_beyond_those_A": 3.59, "Voronoi_volume_A3": 16.7, "Bader_charge_e": 1.13}, "top_over_the_lowest_form_eV": {"r²SCAN": 4.29}}, {"hop": 4, "between_forms": ["E", "B"], "atoms_that_move_A": [["Mo", 3.34], ["Y", 2.13], ["Mo", 1.65], ["Mo", 1.23]], "Y_at_the_top": {"height_A": 1.16, "neighbours_A": {"Mo": [2.38, 2.57, 2.72, 2.82, 2.82, 2.84, 3.01]}, "next_atom_beyond_those_A": 3.16, "Voronoi_volume_A3": 17.7, "Bader_charge_e": 1.06}, "top_over_its_two_ends_eV": {"r²SCAN": [0.31, 4.32]}, "top_over_the_lowest_form_eV": {"r²SCAN": 4.34}}], "lowest_route_along_[1-10]": {"hops_in_a_repeat": 10, "repeat_A": {"[1-10]": 4.46, "[22-1]": 0.0}, "highest_hop": 2, "migration_barrier_eV": {"r²SCAN": 3.86, "PBEsol": 3.77, "RPBE": 3.77}}, "lowest_route_along_[22-1]": {"hops_in_a_repeat": 5, "repeat_A": {"[1-10]": 2.23, "[22-1]": 4.73}, "highest_hop": 4, "migration_barrier_eV": {"r²SCAN": 4.34, "PBEsol": 4.25, "RPBE": 4.29}}}], "result": {"in the perfect crystal": {"carried_in_r²SCAN_by": "Y in place of Mo, with one Mo vacancy", "activation_energy_eV": {"r²SCAN": 4.13, "PBEsol": 3.99, "RPBE": 3.7}}, "along [1-10]": {"carried_in_r²SCAN_by": "Y in place of Mo, with one Mo vacancy", "activation_energy_eV": {"r²SCAN": 3.69, "PBEsol": 3.53, "RPBE": 3.38}}, "along [22-1]": {"carried_in_r²SCAN_by": "Y in place of Mo, with one Mo vacancy", "activation_energy_eV": {"r²SCAN": 5.34, "PBEsol": 5.11, "RPBE": 5.04}}, "segregation_energy_eV_negative_if_bound": {"r²SCAN": -2.62, "PBEsol": -2.44, "RPBE": -2.46}, "easiest_top_over_the_lowest_state_in_the_perfect_crystal_eV": {"r²SCAN": 1.07, "PBEsol": 1.09, "RPBE": 0.92}, "easiest_direction_less_the_perfect_crystal_eV": {"r²SCAN": -0.43, "PBEsol": -0.46, "RPBE": -0.32}, "agreement": "The methods agree on the sign. In r²SCAN, PBEsol and RPBE the activation energy is lower along the boundary. They span 0.14 eV, or 30% of the largest.", "with_the_segregation_energy_counted": {"about": "That difference plus the segregation energy is the change in the activation energy of the flux of Y, while it's dilute and in equilibrium with the perfect crystal. A strongly bound one soon fills its sites, and then gains less.", "easiest_direction_less_the_perfect_crystal_eV": {"r²SCAN": -3.05, "PBEsol": -2.9, "RPBE": -2.78}, "agreement": "The methods agree on the sign. In r²SCAN, PBEsol and RPBE that flux has a lower activation energy along the boundary. They span 0.27 eV, or 9% of the largest."}, "log10_rates": {"about": "The common logarithm of (kT/h) exp(−E/kT), per second, with that activation energy as E. The prefactor is assumed, and entropies and correlation are left out, so it may be off by a few powers of ten.", "at_100_C": {"easiest direction": {"r²SCAN": -36.9, "PBEsol": -34.8, "RPBE": -32.8, "spread": 4.1}, "perfect crystal": {"r²SCAN": -42.9, "PBEsol": -41.0, "RPBE": -37.1, "spread": 5.8}}, "at_400_C": {"easiest direction": {"r²SCAN": -14.5, "PBEsol": -13.3, "RPBE": -12.2, "spread": 2.3}, "perfect crystal": {"r²SCAN": -17.8, "PBEsol": -16.7, "RPBE": -14.6, "spread": 3.2}}}}, "structures": {"of": "Y in place of Mo, with one Mo vacancy, at the boundary, relaxed in r²SCAN", "cell_A": [[8.9117, 0.0, 0.0], [0.0, 9.4523, 0.0], [0.0, 0.0, 27.2938]], "boundary_at_z_A": 13.65, "symbols": "Mo Mo Mo Mo Mo Mo Mo Mo Mo Mo Mo Mo Mo Mo Mo Mo Mo Mo Mo Mo Mo Mo Mo Mo Mo Mo Mo Mo Mo Mo Mo Mo Mo Mo Mo Mo Mo Mo Mo Mo Mo Mo Mo Mo Mo Mo Mo Mo Mo Mo Mo Mo Mo Mo Mo Mo Mo Mo Mo Mo Mo Mo Mo Mo Mo Mo Mo Mo Mo Mo Mo Mo Mo Mo Mo Mo Mo Mo Mo Mo Mo Mo Mo Mo Mo Mo Mo Mo Mo Mo Mo Mo Mo Mo Mo Mo Mo Mo Mo Mo Mo Mo Mo Mo Mo Mo Mo Mo Mo Mo Mo Mo Mo Mo Mo Mo Mo Mo Mo Mo Mo Mo Mo Mo Mo Mo Mo Mo Mo Mo Mo Mo Mo Mo Mo Mo Mo Mo Mo Mo Mo Mo Y", "lowest_form_A": [[1.11, 3.7, 0.08], [1.11, 1.07, 0.3], [-1.11, 3.19, 1.47], [3.34, 0.53, 25.36], [-1.11, 3.08, 26.03], [5.57, 3.7, 0.08], [5.57, 1.07, 0.3], [3.34, 3.19, 1.47], [7.8, 0.53, 25.36], [3.34, 3.08, 26.03], [3.34, 8.43, 0.08], [3.34, 5.8, 0.3], [1.11, 7.92, 1.47], [5.57, 5.26, 25.36], [1.11, 7.8, 26.03], [7.8, 8.43, 0.08], [7.8, 5.8, 0.3], [5.57, 7.92, 1.47], [10.03, 5.26, 25.36], [5.57, 7.8, 26.03], [3.34, 0.63, 2.1], [1.12, 2.66, 2.87], [1.12, 0.06, 3.57], [3.34, 2.13, 4.36], [1.12, 4.26, 5.06], [1.12, 1.62, 5.84], [-1.11, 3.74, 6.54], [3.34, 1.09, 7.34], [1.11, 3.21, 8.04], [1.11, 0.57, 8.85], [-1.12, 2.7, 9.51], [3.34, 0.03, 10.32], [1.11, 2.12, 10.99], [-1.16, 4.2, 11.7], [3.37, 1.6, 12.38], [3.33, 1.5, 15.09], [-1.16, 4.11, 15.77], [1.11, 2.04, 16.5], [1.11, 4.67, 17.2], [-1.12, 2.6, 17.98], [1.11, 0.48, 18.65], [1.11, 3.1, 19.45], [3.34, 0.99, 20.16], [-1.12, 3.64, 20.96], [1.11, 1.52, 21.66], [1.12, 4.15, 22.42], [3.34, 2.02, 23.14], [-1.11, 4.68, 23.93], [1.12, 2.56, 24.64], [7.8, 0.62, 2.1], [5.57, 2.66, 2.87], [5.57, 0.06, 3.57], [7.8, 2.13, 4.36], [5.57, 4.26, 5.06], [5.57, 1.62, 5.83], [3.34, 3.74, 6.54], [7.8, 1.09, 7.34], [5.57, 3.21, 8.04], [5.57, 0.57, 8.8], [3.34, 2.7, 9.51], [7.8, 0.03, 10.32], [5.57, 2.14, 10.98], [3.39, 4.2, 11.7], [7.77, 1.6, 12.38], [5.57, 1.01, 13.74], [5.56, 3.65, 13.81], [7.8, 1.5, 15.08], [3.38, 4.11, 15.77], [5.57, 2.05, 16.5], [5.57, 4.67, 17.18], [3.35, 2.6, 17.98], [5.57, 0.48, 18.69], [5.57, 3.1, 19.45], [7.8, 0.99, 20.16], [3.34, 3.64, 20.96], [5.57, 1.52, 21.67], [5.57, 4.14, 22.42], [7.8, 2.02, 23.14], [3.34, 4.68, 23.93], [5.57, 2.56, 24.64], [5.57, 5.35, 2.09], [3.34, 7.39, 2.87], [3.34, 4.79, 3.56], [5.57, 6.86, 4.36], [3.34, 8.98, 5.06], [3.34, 6.35, 5.82], [1.11, 8.46, 6.55], [5.57, 5.82, 7.34], [3.33, 7.94, 8.05], [3.33, 5.31, 8.79], [1.11, 7.44, 9.53], [5.57, 4.78, 10.31], [3.32, 6.91, 11.02], [1.11, 9.02, 12.09], [5.57, 6.39, 12.39], [3.35, 5.75, 13.74], [3.25, 8.44, 13.85], [5.57, 6.31, 15.1], [1.11, 8.9, 15.49], [3.33, 6.82, 16.49], [3.34, 9.39, 17.17], [1.11, 7.34, 17.98], [3.33, 5.21, 18.7], [3.34, 7.84, 19.44], [5.57, 5.72, 20.16], [1.12, 8.36, 20.96], [3.34, 6.25, 21.67], [3.34, 8.87, 22.42], [5.57, 6.75, 23.14], [1.11, 9.41, 23.93], [3.34, 7.28, 24.65], [10.02, 5.35, 2.09], [7.8, 7.39, 2.87], [7.8, 4.79, 3.56], [10.03, 6.86, 4.36], [7.8, 8.98, 5.06], [7.8, 6.35, 5.82], [5.57, 8.46, 6.54], [10.02, 5.82, 7.33], [7.8, 7.94, 8.05], [7.81, 5.31, 8.79], [5.57, 7.42, 9.51], [10.02, 4.76, 10.3], [7.82, 6.91, 11.01], [5.57, 8.9, 11.72], [10.03, 6.41, 12.4], [7.79, 5.75, 13.74], [7.88, 8.44, 13.85], [10.02, 6.31, 15.12], [5.57, 8.83, 15.75], [7.81, 6.82, 16.49], [7.8, 9.39, 17.17], [5.57, 7.33, 17.99], [7.81, 5.21, 18.7], [7.8, 7.84, 19.44], [10.02, 5.72, 20.17], [5.57, 8.37, 20.96], [7.8, 6.25, 21.67], [7.8, 8.87, 22.42], [10.03, 6.75, 23.14], [5.57, 9.41, 23.93], [7.8, 7.28, 24.65], [1.11, 3.42, 13.74]], "top_of_the_easiest_route_A": [[1.11, 3.7, 0.08], [1.11, 1.07, 0.3], [-1.11, 3.19, 1.47], [3.34, 0.53, 25.36], [-1.11, 3.08, 26.03], [5.57, 3.7, 0.08], [5.57, 1.07, 0.3], [3.34, 3.19, 1.47], [7.8, 0.53, 25.36], [3.34, 3.08, 26.03], [3.34, 8.43, 0.08], [3.34, 5.8, 0.3], [1.11, 7.92, 1.47], [5.57, 5.26, 25.36], [1.11, 7.8, 26.03], [7.8, 8.43, 0.08], [7.8, 5.8, 0.3], [5.57, 7.92, 1.47], [10.03, 5.26, 25.36], [5.57, 7.8, 26.03], [3.34, 0.67, 2.08], [1.11, 2.73, 2.88], [1.11, 0.15, 3.56], [3.33, 2.24, 4.36], [1.1, 4.39, 5.06], [1.1, 1.78, 5.83], [-1.13, 3.91, 6.55], [3.33, 1.3, 7.33], [1.1, 3.43, 8.04], [1.09, 0.82, 8.82], [-1.14, 2.96, 9.54], [3.32, 0.34, 10.3], [1.09, 2.5, 11.02], [-1.11, 4.57, 11.81], [3.27, 2.04, 12.52], [1.08, 1.5, 13.87], [1.45, 4.52, 14.36], [3.3, 1.02, 15.27], [1.14, 1.77, 16.58], [-1.09, 2.33, 18.01], [1.14, 0.25, 18.74], [1.13, 2.95, 19.45], [3.35, 0.84, 20.21], [-1.1, 3.5, 20.96], [1.12, 1.4, 21.67], [1.12, 4.04, 22.43], [3.34, 1.94, 23.15], [-1.11, 4.62, 23.93], [1.12, 2.51, 24.65], [7.8, 0.67, 2.08], [5.56, 2.73, 2.88], [5.57, 0.15, 3.56], [7.79, 2.24, 4.36], [5.56, 4.39, 5.06], [5.56, 1.78, 5.83], [3.33, 3.91, 6.55], [7.78, 1.3, 7.33], [5.55, 3.43, 8.04], [5.55, 0.82, 8.81], [3.32, 2.96, 9.55], [7.78, 0.34, 10.3], [5.54, 2.48, 11.01], [3.31, 4.58, 11.8], [7.78, 1.99, 12.48], [5.55, 1.49, 13.9], [5.5, 4.09, 13.21], [7.86, 0.8, 15.25], [3.62, 3.68, 15.41], [5.59, 1.68, 16.64], [5.55, 4.39, 17.32], [3.35, 2.34, 18.01], [5.57, 0.24, 18.76], [5.58, 2.92, 19.49], [7.81, 0.85, 20.21], [3.35, 3.5, 20.96], [5.58, 1.39, 21.68], [5.58, 4.04, 22.44], [7.81, 1.94, 23.15], [3.35, 4.62, 23.93], [5.57, 2.51, 24.65], [5.57, 5.39, 2.08], [3.34, 7.46, 2.87], [3.34, 4.88, 3.56], [5.56, 6.97, 4.36], [3.33, 9.12, 5.06], [3.33, 6.5, 5.83], [1.1, 8.64, 6.55], [5.55, 6.02, 7.32], [3.32, 8.16, 8.04], [3.32, 5.54, 8.81], [1.1, 7.68, 9.53], [5.55, 5.06, 10.29], [3.32, 7.2, 11.01], [1.1, 9.3, 11.79], [5.56, 6.72, 12.46], [3.3, 6.22, 13.86], [3.32, 8.79, 13.26], [5.53, 5.89, 15.25], [1.17, 8.21, 15.12], [3.24, 6.56, 16.51], [3.34, 9.07, 17.3], [1.13, 7.07, 17.95], [3.35, 4.98, 18.66], [3.35, 7.63, 19.48], [5.58, 5.57, 20.19], [1.12, 8.21, 20.96], [3.35, 6.11, 21.66], [3.35, 8.77, 22.45], [5.58, 6.67, 23.15], [1.12, 9.35, 23.93], [3.34, 7.23, 24.65], [10.02, 5.39, 2.08], [7.8, 7.46, 2.88], [7.79, 4.88, 3.56], [10.02, 6.97, 4.36], [7.79, 9.12, 5.06], [7.79, 6.5, 5.83], [5.56, 8.64, 6.55], [10.01, 6.02, 7.34], [7.78, 8.16, 8.04], [7.78, 5.54, 8.81], [5.55, 7.68, 9.52], [10.0, 5.06, 10.32], [7.78, 7.2, 10.99], [5.53, 9.31, 11.78], [10.02, 6.72, 12.5], [7.84, 6.27, 13.87], [7.78, 8.73, 13.21], [10.13, 4.42, 17.15], [5.5, 8.45, 14.92], [7.87, 6.61, 16.53], [7.83, 9.06, 17.36], [5.58, 7.1, 17.98], [7.82, 4.99, 18.66], [7.81, 7.64, 19.5], [10.03, 5.55, 20.17], [5.58, 8.21, 20.97], [7.81, 6.11, 21.67], [7.81, 8.76, 22.45], [10.03, 6.66, 23.15], [5.57, 9.34, 23.93], [7.8, 7.24, 24.65], [-1.19, 3.7, 15.27]]}, "notes_on_the_results": {"doubts": ["For Y in place of Mo, with one Mo vacancy, at the boundary: at its highest point along [1-10] the two sides have sheared by 0.6 Å, which one defect couldn't do to a wide boundary, so that barrier may depend on the cell's width.", "For Y as an interstitial, or on a site beside an interstitial Mo atom, at the boundary: in this narrow cell it can travel through its periodic image, by a closed row of displaced atoms or by leaving a part of itself behind, which is no lone defect's route. Such forms, and the hops whose proposed paths do so, were set aside. ", "For Y as an interstitial, or on a site beside an interstitial Mo atom, at the boundary: its highest hop along [1-10] moves 4 atoms at once, by 7.0 Å in all, in a cell only 8.9 Å wide, so its barrier may depend on that width.", "For Y as an interstitial, or on a site beside an interstitial Mo atom, at the boundary: its highest hop along [22-1] moves 4 atoms at once, by 8.3 Å in all, in a cell only 8.9 Å wide, so its barrier may depend on that width."]}, "run_times": ["search for forms and paths on the learned potential PET-MAD, 46 runs (127 to 145 atoms): 2 to 2,747 s each on 8 vCPUs (AMD EPYC, AMD EPYC 9755, Intel Xeon).", "search for forms and paths on the learned potential PET-MAD, 4 runs (143 to 145 atoms): 35 to 3,958 s each on 16 vCPUs (AMD EPYC, AMD EPYC 9755, Intel Xeon).", "force constants on the learned potential PET-MAD, from which DFT's optimiser starts, 39 runs (143 to 145 atoms): 31 to 386 s each on 8 vCPUs (AMD EPYC, AMD EPYC 9755, Intel Xeon).", "r²SCAN relaxations of forms, paths and saddles in the DFT code, 51 runs (143 to 145 atoms): 16 to 274 s each on one H100.", "r²SCAN single point, with a search for lower electronic states, in the DFT code, 28 runs (127 to 145 atoms): 33 to 74 s each on one H100.", "PBEsol stresses of the perfect crystal, for its lattice, in the DFT code (1 atoms): 5 s on 16 vCPUs (AMD EPYC).", "PBEsol single point, with a search for lower electronic states, in the DFT code, 13 runs (127 to 145 atoms): 22 to 38 s each on one H100.", "RPBE stresses of the perfect crystal, for its lattice, in the DFT code (1 atoms): 4 s on 16 vCPUs (AMD EPYC).", "RPBE single point, with a search for lower electronic states, in the DFT code, 13 runs (127 to 145 atoms): 16 to 37 s each on one H100.", "r²SCAN single point, with a search for lower electronic states, in the DFT code (144 atoms): 53 s on one H200.", "PBEsol single point, with a search for lower electronic states, in the DFT code (144 atoms): 33 s on one H200.", "RPBE single point, with a search for lower electronic states, in the DFT code (144 atoms): 27 s on one H200.", "r²SCAN relaxations of forms, paths and saddles in the DFT code, 5 runs (127 to 128 atoms): 498 to 2,194 s each on 8 vCPUs (AMD EPYC 9755).", "r²SCAN single point, with a search for lower electronic states, in the DFT code (128 atoms): 265 s on 16 vCPUs (AMD EPYC).", "PBEsol single point, with a search for lower electronic states, in the DFT code (128 atoms): 143 s on 16 vCPUs (AMD EPYC).", "RPBE single point, with a search for lower electronic states, in the DFT code (128 atoms): 108 s on 16 vCPUs (AMD EPYC)."]}